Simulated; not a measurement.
{"formula": "Y2CuGe4O12", "space_group": "P-1", "property": "effective masses", "method": {"name": "r²SCAN without spin–orbit coupling or phonons, as the bare bands' conductivity masses, averaged over each edge's carriers at 300 K", "program": "The DFT code and BoltzTraP2 26.3.1", "known_error": "We have no test on magnets or on bands as narrow as its electrons' and holes', whose masses depend strongly on the functional, and whose real carriers often hop as small polarons."}, "notes": ["A carrier's mass is the harmonic mean over directions.", "The distance to the next band is the least at one k-point, among the states within 0.1 eV of the edge.", "A density-of-states mass is that of one band with both spins which would hold as many carriers.", "The moments are held in their order, which a real crystal may have lost at 300 K. Another order, even of nearly the same energy, can halve or double a heavy mass.", "Coordinates of k are in the reciprocal axes of the conventional cell.", "The remaining notes are on the crystal's structure and ground state.", "r²SCAN can choose the wrong magnetic order, or give one to a crystal that really has none."], "caution": "Some of these results are doubtful; see the notes after them.", "structure": {"cell": {"a": 4.921, "b": 7.207, "c": 7.931, "alpha": 66.37, "beta": 87.04, "gamma": 77.26}, "sites": [["Y", "2i", 0.0462, 0.7693, 0.4522], ["Cu", "1a", 0, 0, 0], ["Ge", "2i", 0.4201, 0.3829, 0.7954], ["Ge", "2i", 0.4597, 0.1673, 0.2221], ["O", "2i", 0.2168, 0.4232, 0.6074], ["O", "2i", 0.2272, 0.0656, 0.388], ["O", "2i", 0.2532, 0.7743, 0.1916], ["O", "2i", 0.2483, 0.0067, 0.7982], ["O", "2i", 0.2654, 0.3049, 0.0102], ["O", "2i", 0.4163, 0.6551, 0.7142]], "relaxed_in": "r²SCAN", "starting_structure": "a calculated one from the Open Quantum Materials Database"}, "values": {"electron_mass_mₑ": 8.3, "electron_masses_by_direction_mₑ": {"at 11° from [1−10]": 4.1, "at 6° from the normal to the ab plane": 11, "at 12° from [110]": 33}, "electron_density_of_states_mass_mₑ": 7.1, "effective_density_of_conduction_states_at_300_K_per_cm3": 4.8e+20, "conduction_bottom_at": "zone-boundary point k = (0, 0.5, 0.5)", "distance_to_the_next_conduction_band_of_its_spin_eV": 1.5, "distance_to_the_conduction_bottom_of_the_other_spin_eV": 1.45, "hole_mass_mₑ": 3.9, "hole_masses_by_direction_mₑ": {"at 20° from the normal to the bc plane": 2.6, "at 13° from the normal to the ab plane": 2.9, "at 17° from b": 23}, "hole_density_of_states_mass_mₑ": 4.1, "effective_density_of_valence_states_at_300_K_per_cm3": 2.1e+20, "valence_top_at": "near k = (0.38, 0.57, 0.28)", "distance_to_the_next_valence_band_of_its_spin_eV": 0.44, "distance_to_the_valence_top_of_the_other_spin_eV": 0.2}, "ground_state": {"method": "r²SCAN", "program": "dft", "energy_above_hull_meV_per_atom": 25, "magnetic_order": "ferromagnetic", "kind_of_order_is_decided_in_this_method": false}, "notes_on_the_results": {"notes": ["HSE06 puts the valence top at zone-boundary point k = (0.5, 0, −0.5), so the holes' masses may differ from these.", "The gap of these bands, 1.93 eV, is well under HSE06's, 4.30, but HSE06 can overstate the gaps of such compounds, so either may be the nearer.", "The remaining notes are on the crystal's structure and ground state.", "The magnetic order is undecided, since the lowest states are too close to rank with confidence.", "The gap depends on the order: in r²SCAN and on the same k-points, another state, with opposed spins and no net moment, has a gap that is 0.08 eV wider.", "Without a U, the gap in r²SCAN of a compound with moments on an open d shell can be several times too narrow."]}, "run_times": {"this_property": ["r²SCAN single point with band energies, 5 runs (19 atoms, 192 k-points, spin-polarised): from 31 s (bands at 2 k-points) to 69 s (bands at 293 k-points) on 16 vCPUs (AMD EPYC), summing to 4.3 min.", "BoltzTraP2, band interpolation and Boltzmann transport (19 atoms, 6 bands, 374 irreducible k-points): 5 s on 4 vCPUs (AMD EPYC).", "Together these used 70 vCPU-minutes."]}}